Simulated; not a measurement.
{"formula": "BaSr3Ir", "space_group": "P2_1", "property": "Bader charges", "method": {"name": "r²SCAN+rVV10, with Bader's analysis of the density", "program": "our DFT code", "known_error": "In our tests on over 100 crystals, our DFT code's and VASP's mean charges of an element differed by 0.01 e in the median, and by about 0.3 e at most, in perchlorates, where our DFT code's match a calculation with all the electrons."}, "notes": ["Sites are numbered by element in the order of the structure's list, and are given only where an element's atoms differ by 0.05 e or more.", "A Bader charge is not an oxidation state: in a salt it's usually smaller, and in an alloy it also counts how the atoms share the space.", "Our own script averages the atoms' charges, and gives any maximum of the density on a bond between two like atoms of a non-metal or metalloid to those atoms.", "Electrons between the atoms, as in an electride, count as an atom's unless the density has a maximum there.", "The values leave out spin–orbit coupling."], "values": {"mean_charges_e": {"Ba": 0.65, "Sr": 0.72, "Ir": -2.79}, "charges_of_unlike_sites_e": {"Sr1": 0.88, "Sr2": 0.31, "Sr3": 0.96}, "mean_basin_volumes_Å3": {"Ba": 46.6, "Sr": 40.4, "Ir": 59.6}}, "structure": {"cell": {"a": 7.368, "b": 7.115, "c": 8.672, "beta": 89.86}, "sites": [["Ba", "2a", 0.0835, 0, 0.3619], ["Sr", "2a", 0.0694, 0.0185, 0.8865], ["Sr", "2a", 0.4243, 0.5517, 0.3593], ["Sr", "2a", 0.43, 0.5371, 0.8878], ["Ir", "2a", 0.2448, 0.7829, 0.1293]], "relaxed_in": "r²SCAN+rVV10", "starting_structure": "a calculated one from the Open Quantum Materials Database"}, "ground_state": {"method": "r²SCAN+rVV10", "program": "our DFT code", "energy_above_hull_meV_per_atom": 16, "magnetic_order": "none"}, "run_times": {"this_property": ["Our DFT code, r²SCAN+rVV10 single point with Bader charges (10 atoms, 200 k-points): 25 s on 16 vCPUs (AMD EPYC)."]}}